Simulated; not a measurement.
{"material": "Ru(0001) on B-ended W₂B(001) (CuAl₂ structure)", "family": "metal films on ceramics with which they would react", "design": {"metal": "Ru(0001)", "substrate": "W2B(001):B"}, "interface": "Ru(0001) on B-ended W₂B(001) (CuAl₂ structure)", "metal_structure": "hcp", "model": "A clean film on a clean face, at 0 K. It is strained to a common cell with at least six of its atoms to a layer, and never to a smaller one or a multiple of that, even where the two lattices match, so it usually meets the face at many different sites. The work of adhesion is the work to part them, or twice the metal's surface energy if that is less. The contact angle follows from it by the Young–Dupré equation.", "method": "r²SCAN+rVV10 with PAW at 450 eV, in the DFT code. The learned potential PET-MAD searched for the face's reconstruction and the film's placing, and DFT relaxed the lowest that it found, with the ceramic's lower half held and the film's outer layers rigid. There is no dipole correction. Each material's crystal and surface energy, and an insulator's band edges, were calculated once beforehand, and aren't among this design's timed runs.", "check_against_measurements": {"summary": "This method failed its check. On 45 pairs that would react, changes in the work of adhesion were 1.3 J/m² from those of liquid drops, mostly read at second hand, where 0.45 was allowed and predicting none gives 0.94. Under half of the large changes had the right sign. The drops' works were divided by 0.78, for temperature. A real drop lies on the products of its reaction, while this film lies on the unreacted crystal. The angle was not scored, and the height and any barrier are unchecked.", "properties": {}}, "warnings": ["This face's ending names its highest atoms, or an ionic crystal's highest cation, which needn't make up its whole outer plane."], "work_of_adhesion_J_per_m2": 5.01, "work_to_part_J_per_m2": 5.01, "work_to_part_before_sides_relax_J_per_m2": 5.68, "work_to_part_by_PET_MAD_J_per_m2": 4.12, "given_back_as_sides_relax_J_per_m2": {"film": 0.22, "ceramic": 0.44}, "contact_angle_degrees": 57, "metal_surface_energy_J_per_m2": 3.24, "ceramic_surface_energy_mean_of_both_faces_J_per_m2": 3.58, "first_layer_above_highest_ceramic_atom_angstrom": 1.59, "first_layer_to_nearest_ceramic_atom": {"Ru–W": {"least_angstrom": 2.65, "mean_angstrom": 2.78, "film_atoms": 15, "film_atoms_near_the_least": 15, "near_means_within_angstrom": 0.35}, "Ru–B": {"least_angstrom": 2.01, "mean_angstrom": 2.34, "film_atoms": 15, "film_atoms_near_the_least": 8, "near_means_within_angstrom": 0.35}}, "in_the_top_angstrom_of_a_cell_of_the_bare_face": "2 B and 4 W", "area_angstrom2": 92.4, "film_principal_strains": [0.0088, -0.0293], "angle_as_laid_between_film_shortest_in_plane_bond_and_face_shortest_repeat_degrees": 15.9, "k_mesh": [4, 2, 1], "crystals": ["W₂B is indexed in I4/mcm, with a = 5.551 Å, c = 4.748 Å, as DFT relaxed it. It started from the Crystallography Open Database's entry 1511333, which PET-MAD relaxed first."], "structure_relaxed_by_PET_MAD": {"cell_angstrom": [[5.551, 5.551, 0.0], [-5.551, 11.102, 0.0], [0.0, 0.0, 26.998]], "elements": ["W", "W", "W", "W", "W", "W", "W", "W", "W", "W", "W", "W", "B", "B", "B", "B", "B", "B", "W", "W", "W", "W", "W", "W", "W", "W", "W", "W", "W", "W", "B", "B", "B", "B", "B", "B", "W", "W", "W", "W", "W", "W", "W", "W", "W", "W", "W", "W", "B", "B", "B", "B", "B", "B", "W", "W", "W", "W", "W", "W", "W", "W", "W", "W", "W", "W", "B", "B", "B", "B", "B", "B", "Ru", "Ru", "Ru", "Ru", "Ru", "Ru", "Ru", "Ru", "Ru", "Ru", "Ru", "Ru", "Ru", "Ru", "Ru", "Ru", "Ru", "Ru", "Ru", "Ru", "Ru", "Ru", "Ru", "Ru", "Ru", "Ru", "Ru", "Ru", "Ru", "Ru", "Ru", "Ru", "Ru", "Ru", "Ru", "Ru", "Ru", "Ru", "Ru", "Ru", "Ru", "Ru", "Ru", "Ru", "Ru", "Ru", "Ru", "Ru", "Ru", "Ru", "Ru", "Ru", "Ru", "Ru", "Ru", "Ru", "Ru", "Ru", "Ru", "Ru"], "positions_angstrom": [[-1.029, 13.006, 5.502], [4.522, 7.456, 5.502], [-1.029, 7.456, 5.502], [1.036, 3.651, 5.5], [1.036, 9.202, 5.5], [-4.515, 9.202, 5.5], [-3.649, 12.139, 5.5], [1.902, 6.588, 5.5], [1.902, 12.139, 5.5], [3.643, 4.522, 5.502], [-1.908, 4.522, 5.502], [-1.908, 10.073, 5.502], [2.777, 2.777, 6.728], [2.777, 8.328, 6.728], [-2.774, 8.328, 6.728], [0.0, 0.002, 6.361], [0.0, 5.552, 6.361], [0.0, 11.103, 6.361], [1.798, 4.615, 7.799], [1.798, 10.165, 7.799], [-3.752, 10.165, 7.799], [-1.795, 12.039, 7.797], [3.756, 6.488, 7.797], [-1.795, 6.488, 7.797], [-0.937, 14.855, 7.798], [-0.937, 3.754, 7.798], [-0.937, 9.304, 7.798], [0.937, 1.797, 7.798], [0.937, 7.348, 7.798], [0.937, 12.899, 7.798], [0.0, 0.0, 9.002], [-0.0, 5.551, 9.002], [-0.0, 11.102, 9.002], [2.775, 2.775, 9.002], [2.775, 8.326, 9.002], [-2.775, 8.326, 9.002], [-0.936, 12.956, 10.181], [4.588, 7.396, 10.206], [-0.937, 7.376, 10.202], [0.94, 3.729, 10.205], [0.959, 9.254, 10.203], [-4.623, 9.25, 10.177], [-3.716, 12.052, 10.149], [1.85, 6.488, 10.243], [1.839, 12.049, 10.211], [3.712, 4.609, 10.228], [-1.848, 4.618, 10.234], [-1.834, 10.156, 10.148], [2.794, 2.811, 11.425], [2.774, 8.322, 11.501], [-2.791, 8.3, 11.406], [-5.584, 11.087, 11.401], [0.007, 5.554, 11.482], [0.027, 11.117, 11.391], [1.861, 4.581, 12.683], [1.799, 10.194, 12.638], [-3.694, 10.183, 12.415], [-1.854, 12.018, 12.419], [3.749, 6.463, 12.681], [-1.865, 6.526, 12.633], [-0.949, 14.832, 12.715], [-0.954, 3.733, 12.594], [-0.894, 9.223, 12.448], [0.902, 1.875, 12.446], [0.968, 7.359, 12.646], [0.95, 12.926, 12.684], [0.225, 0.062, 13.431], [-0.027, 5.542, 13.45], [-0.195, 11.048, 13.397], [-2.835, 13.659, 13.428], [2.787, 8.352, 13.446], [-2.725, 8.519, 13.385], [4.134, 7.93, 15.059], [0.407, 4.202, 15.062], [-2.166, 4.952, 14.864], [2.216, 6.12, 14.968], [-0.384, 6.887, 15.064], [-2.94, 7.504, 15.143], [1.451, 8.721, 15.064], [-1.123, 9.462, 15.087], [-3.706, 10.141, 15.073], [0.834, 11.277, 15.146], [-1.801, 12.046, 15.074], [-4.393, 12.732, 15.088], [0.037, 13.854, 15.106], [-2.556, 14.678, 15.148], [-0.791, 16.444, 15.15], [0.046, 2.741, 17.206], [1.873, 4.635, 17.22], [-0.702, 5.342, 17.167], [3.703, 6.466, 17.22], [1.142, 7.196, 17.212], [-1.448, 7.942, 17.219], [2.997, 9.04, 17.166], [0.396, 9.786, 17.219], [-2.2, 10.54, 17.189], [2.287, 11.603, 17.28], [-0.333, 12.38, 17.217], [-2.92, 13.121, 17.202], [-4.039, 8.673, 17.216], [-1.067, 14.955, 17.265], [-4.781, 11.26, 17.202], [4.094, 7.946, 19.37], [0.394, 4.246, 19.37], [-2.196, 4.986, 19.37], [2.244, 6.096, 19.37], [-0.346, 6.836, 19.37], [-2.936, 7.576, 19.37], [1.504, 8.686, 19.37], [-1.086, 9.426, 19.37], [-3.677, 10.167, 19.37], [0.764, 11.277, 19.37], [-1.826, 12.017, 19.37], [-4.417, 12.757, 19.37], [0.024, 13.867, 19.37], [-2.566, 14.607, 19.37], [-0.716, 16.458, 19.37], [0.024, 2.766, 21.498], [1.874, 4.616, 21.498], [-0.716, 5.356, 21.498], [3.724, 6.466, 21.498], [1.134, 7.206, 21.498], [-1.456, 7.946, 21.498], [2.984, 9.056, 21.498], [0.394, 9.797, 21.498], [-2.196, 10.537, 21.498], [2.244, 11.647, 21.498], [-0.346, 12.387, 21.498], [-2.937, 13.127, 21.498], [-4.047, 8.686, 21.498], [-1.086, 14.977, 21.498], [-4.787, 11.277, 21.498]]}, "structure_relaxed_by_DFT": {"cell_angstrom": [[5.551, 5.551, 0.0], [-5.551, 11.102, 0.0], [0.0, 0.0, 26.998]], "elements": ["W", "W", "W", "W", "W", "W", "W", "W", "W", "W", "W", "W", "B", "B", "B", "B", "B", "B", "W", "W", "W", "W", "W", "W", "W", "W", "W", "W", "W", "W", "B", "B", "B", "B", "B", "B", "W", "W", "W", "W", "W", "W", "W", "W", "W", "W", "W", "W", "B", "B", "B", "B", "B", "B", "W", "W", "W", "W", "W", "W", "W", "W", "W", "W", "W", "W", "B", "B", "B", "B", "B", "B", "Ru", "Ru", "Ru", "Ru", "Ru", "Ru", "Ru", "Ru", "Ru", "Ru", "Ru", "Ru", "Ru", "Ru", "Ru", "Ru", "Ru", "Ru", "Ru", "Ru", "Ru", "Ru", "Ru", "Ru", "Ru", "Ru", "Ru", "Ru", "Ru", "Ru", "Ru", "Ru", "Ru", "Ru", "Ru", "Ru", "Ru", "Ru", "Ru", "Ru", "Ru", "Ru", "Ru", "Ru", "Ru", "Ru", "Ru", "Ru", "Ru", "Ru", "Ru", "Ru", "Ru", "Ru", "Ru", "Ru", "Ru", "Ru", "Ru", "Ru"], "positions_angstrom": [[-1.029, 13.006, 5.502], [4.522, 7.456, 5.502], [-1.029, 7.456, 5.502], [1.036, 3.651, 5.5], [1.036, 9.202, 5.5], [-4.515, 9.202, 5.5], [-3.649, 12.139, 5.5], [1.902, 6.588, 5.5], [1.902, 12.139, 5.5], [3.643, 4.522, 5.502], [-1.908, 4.522, 5.502], [-1.908, 10.073, 5.502], [2.777, 2.777, 6.728], [2.777, 8.328, 6.728], [-2.774, 8.328, 6.728], [0.0, 0.002, 6.361], [0.0, 5.552, 6.361], [0.0, 11.103, 6.361], [1.798, 4.615, 7.799], [1.798, 10.165, 7.799], [-3.752, 10.165, 7.799], [-1.795, 12.039, 7.797], [3.756, 6.488, 7.797], [-1.795, 6.488, 7.797], [-0.937, 14.855, 7.798], [-0.937, 3.754, 7.798], [-0.937, 9.304, 7.798], [0.937, 1.797, 7.798], [0.937, 7.348, 7.798], [0.937, 12.899, 7.798], [0.0, 0.0, 9.002], [0.0, 5.551, 9.002], [0.0, 11.102, 9.002], [2.775, 2.775, 9.002], [2.775, 8.326, 9.002], [-2.775, 8.326, 9.002], [-0.937, 12.95, 10.172], [4.58, 7.39, 10.199], [-0.943, 7.364, 10.199], [0.946, 3.739, 10.2], [0.971, 9.263, 10.199], [-4.616, 9.257, 10.171], [-3.721, 12.058, 10.14], [1.836, 6.5, 10.228], [1.833, 12.053, 10.215], [3.718, 4.6, 10.22], [-1.834, 4.603, 10.227], [-1.832, 10.149, 10.134], [2.798, 2.808, 11.408], [2.775, 8.321, 11.503], [-2.801, 8.297, 11.4], [-5.581, 11.082, 11.38], [0.007, 5.553, 11.484], [0.031, 11.127, 11.378], [1.863, 4.554, 12.662], [1.777, 10.182, 12.646], [-3.691, 10.185, 12.412], [-1.856, 12.015, 12.413], [3.776, 6.466, 12.659], [-1.856, 6.552, 12.646], [-0.962, 14.842, 12.698], [-0.963, 3.742, 12.616], [-0.896, 9.224, 12.408], [0.9, 1.877, 12.423], [0.976, 7.351, 12.639], [0.963, 12.916, 12.694], [0.248, 0.072, 13.452], [-0.01, 5.546, 13.471], [-0.221, 11.028, 13.414], [-2.842, 13.633, 13.448], [2.784, 8.337, 13.472], [-2.7, 8.551, 13.413], [4.145, 7.931, 15.063], [0.401, 4.189, 15.065], [-2.175, 4.954, 14.831], [2.208, 6.126, 14.885], [-0.385, 6.899, 15.066], [-2.941, 7.499, 15.13], [1.433, 8.715, 15.067], [-1.116, 9.45, 15.106], [-3.709, 10.144, 15.064], [0.834, 11.272, 15.128], [-1.809, 12.043, 15.066], [-4.4, 12.734, 15.095], [0.029, 13.857, 15.075], [-2.568, 14.688, 15.137], [-0.805, 16.452, 15.14], [0.045, 2.739, 17.206], [1.87, 4.638, 17.216], [-0.712, 5.335, 17.188], [3.697, 6.465, 17.216], [1.141, 7.192, 17.208], [-1.452, 7.938, 17.225], [2.998, 9.045, 17.188], [0.397, 9.787, 17.223], [-2.201, 10.536, 17.21], [2.284, 11.601, 17.258], [-0.337, 12.38, 17.22], [-2.923, 13.115, 17.211], [-4.045, 8.672, 17.219], [-1.075, 14.96, 17.247], [-4.778, 11.259, 17.211], [4.088, 7.944, 19.332], [0.388, 4.244, 19.332], [-2.203, 4.984, 19.332], [2.238, 6.094, 19.332], [-0.352, 6.834, 19.332], [-2.943, 7.574, 19.332], [1.498, 8.684, 19.332], [-1.092, 9.424, 19.332], [-3.683, 10.164, 19.332], [0.758, 11.275, 19.332], [-1.833, 12.015, 19.332], [-4.423, 12.755, 19.332], [0.018, 13.865, 19.332], [-2.573, 14.605, 19.332], [-0.722, 16.455, 19.332], [0.018, 2.763, 21.46], [1.868, 4.614, 21.46], [-0.722, 5.354, 21.46], [3.718, 6.464, 21.46], [1.128, 7.204, 21.46], [-1.463, 7.944, 21.46], [2.978, 9.054, 21.46], [0.388, 9.794, 21.46], [-2.203, 10.535, 21.46], [2.238, 11.645, 21.46], [-0.352, 12.385, 21.46], [-2.943, 13.125, 21.46], [-4.053, 8.684, 21.46], [-1.092, 14.975, 21.46], [-4.793, 11.275, 21.46]]}, "notes_on_the_results": {"warnings": ["By PET-MAD's energies of known phases, these two would react, by 0.06 eV an atom. This is their contact before any new phase has grown."]}, "run_times": ["search of a film's placings with PET-MAD (132 atoms): 90 s on 16 vCPUs (AMD EPYC).", "r²SCAN+rVV10 relaxation of a slab, 5 runs (60 to 132 atoms): 41 to 431 s each on 16 vCPUs (AMD EPYC)."]}